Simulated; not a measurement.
{"formula": "MgSiO3", "space_group": "R-3", "property": "the elastic constants, and the bulk, shear and Young's moduli", "method": {"name": "small strains, starting from the crystal as relaxed in PBE+D3", "program": "our DFT code", "run_in": "PBE+D3", "as_run": ["Our DFT code strained the relaxed crystal, in PBE+D3."], "in_general": "The cell is strained slightly along each independent direction, its atoms are relaxed, and the elastic constants are read from the stresses, in the ground state's own method and magnetic order. The moduli are Hill's means for a dense polycrystal at 0 K. They say how a perfect crystal gives at first, and nothing of when it yields or breaks. Our DFT code, VASP or ABINIT gives the forces and stresses, and our own scripts fit the constants to them. Outside our DFT code they also relax the atoms, and they correct VASP's stress for its cutoff."}, "notes": ["Our DFT code strained the relaxed crystal, in PBE+D3."], "values": {"bulk_modulus_in_GPa": 199, "shear_modulus_in_GPa": 125, "Young's_modulus_in_GPa": 310}, "structure": {"cell": {"a": 4.751, "c": 13.587}, "sites": [["Mg", "6c", 0, 0, 0.1399], ["Si", "6c", 0, 0, 0.3423], ["O", "18f", 0.0113, 0.3807, 0.926]], "relaxed_in": "PBE+D3", "starting_structure": "a calculated one from the Materials Project"}, "notes_on_the_results": {"notes": ["Elastic constants in GPa (atoms relaxed under strains of about 1%, x along a and y in the plane of a and b): C₁₁ = 434, C₁₂ = 143, C₁₃ = 77.3, C₃₃ = 354, C₄₄ = 102, C₁₄ = 16.1, C₁₅ = 26.4.", "A polycrystal, by Hill's mean: bulk modulus 199 GPa, shear modulus 125 GPa, Young's modulus 310 GPa, Poisson's ratio 0.24."]}, "run_times": {"this_calculation": ["Our DFT code, PBE+D3 relaxation in a fixed cell for the elastic constants, 4 runs (10 atoms, 6×6×6 k-mesh, 5 steps): 6 to 12 s each on 16 vCPUs (AMD EPYC), summing to 30 s."]}}